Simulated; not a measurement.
{"formula": "Rb2Sn(IO3)6", "space_group": "R-3", "property": "spin–orbit splittings at the band edges", "method": {"name": "r²SCAN with spin–orbit coupling", "program": "dft", "known_error": "In our tests on 11 semiconductors with no atom heavier than tellurium, r²SCAN's split-off energies were typically 5% under the measured ones (in Carrier and Wei, arXiv:cond-mat/0403409), while its gaps are usually too narrow, and its spin splittings have had only one test against measurement (Sakano et al., arXiv:1205.3005)."}, "notes": ["The bands, and so the gap, were made self-consistent with spin–orbit coupling, with no atom moved.", "The crystal has an inversion, which with time reversal keeps every level twofold, so no band's spins are split.", "Coordinates of k are in the reciprocal axes of the conventional cell.", "The remaining notes are on the crystal's structure and ground state.", "The gap in r²SCAN is typically 20 to 30% too narrow, by our tests."], "structure": {"cell": {"a": 11.523, "c": 11.563}, "sites": [["Rb", "6c", 0, 0, 0.334], ["Sn", "3a", 0, 0, 0], ["I", "18f", 0.0177, 0.4033, 0.7786], ["O", "18f", 0.043, 0.5733, 0.3588], ["O", "18f", 0.0637, 0.1589, 0.1116], ["O", "18f", 0.0669, 0.5433, 0.1223]], "relaxed_in": "r²SCAN", "starting_structure": "a calculated one from the Materials Cloud three-dimensional crystals database, as copied in the data set Massive Atomic Diversity"}, "values": {"r²SCAN_gap_without_the_coupling_eV": 3.71, "r²SCAN_gap_with_the_coupling_eV": 3.66, "valence_top_at": "near k = (0.17, 0.29, 0)", "conduction_bottom_at": "zone-boundary point k = (0, 1, 0.5)", "valence_spin_splitting_meV": 0, "valence_spin_splitting_coefficient_α_eV_Å": 0, "conduction_spin_splitting_meV": 0, "conduction_spin_splitting_coefficient_α_eV_Å": 0}, "ground_state": {"method": "r²SCAN", "program": "dft", "energy_above_hull_meV_per_atom": 0, "magnetic_order": "none"}, "notes_on_the_results": {"notes": ["Without the coupling, neither edge is a threefold level that lies clear of the other bands, so no split-off energy is given."]}, "run_times": {"this_property": ["r²SCAN+SOC single point with band energies (27 atoms, 3×3×3 k-mesh, with a search for the band edges over many further k-points): 26 s on 16 vCPUs (AMD EPYC)."]}}